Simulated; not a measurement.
{"series": "on bare Rh(111): M(C₅H₅)₂ dissociates at its bond to Cp", "what_changes": "the central atom M", "about": "These values are gathered from the members' own records, and the series may have further members that aren't given here. A pair of members is compared in the methods that have both. The methods disagree on it if two put it in opposite orders, each by more than any stated margin, and it's otherwise too close to tell if one is within that margin. Signs are counted likewise. A percentage is null where the mean size is within the margin. Agreement between methods doesn't show that they're right.", "quantities": [{"quantity": "the adsorption energy, in eV", "methods_and_checks": ["Plane-wave PAW DFT on slabs in the DFT code, with no zero-point terms. A learned potential proposed the structures, r²SCAN+rVV10 converged them, and any other method is a single point on those. This sort of step missed our check against measurements. Against 10 barriers from the gas to the dissociation of H₂, CH₄ and NH₃ on elemental metals, derived from experiments, r²SCAN+rVV10 was off by 0.34 eV on average (55% of their mean size), and too low in 9. Of 24 differences over 0.3 eV between those cases, r²SCAN+rVV10 had the right sign in 24, and was off by 0.26 eV (35%) on average. Most of the references are for a rigid face, where ours relaxes. That of H₂ on Ru is on the way in from the gas, where ours is a later saddle. No precursor was checked. RPBE has no dispersion term, so can put a state that dispersion binds, as it does a large adsorbed molecule, far too high. The methods' agreement is therefore also counted without it."], "members": [{"member": "Co", "note": "Its own record lists a doubt.", "r²SCAN+rVV10": -2.0, "rev-vdW-DF2": -1.78, "RPBE": -0.02}, {"member": "Ru", "note": "Its own record lists a doubt. Its path starts with one bond already parted, for which no saddle was located. A deeper minimum, in which a bond had already parted, isn't counted. Its barrier is out of a deeper well, in which a bond has already changed.", "r²SCAN+rVV10": -1.25, "rev-vdW-DF2": -0.89, "RPBE": 0.7}], "agreement": {"margin": 0.03, "all methods but RPBE": {"on_each_member's_sign": {"agree": 2, "disagree": 0}, "on_each_pair's_order": {"agree": 1, "disagree": 0}}, "all methods": {"on_each_member's_sign": {"agree": 0, "disagree": 1, "too_close_to_tell": 1}, "on_each_pair's_order": {"agree": 1, "disagree": 0}}, "rev-vdW-DF2 against r²SCAN+rVV10": {"on_each_member's_sign": {"agree": 2, "disagree": 0}, "on_each_pair's_order": {"agree": 1, "disagree": 0}, "mean_difference": 0.29, "mean_absolute_difference_as_percent_of_the_mean_size": 17.8, "mean_absolute_difference_in_changes_between_members_as_percent_of_their_mean_size": 18.7}, "RPBE against r²SCAN+rVV10": {"on_each_member's_sign": {"agree": 0, "disagree": 1, "too_close_to_tell": 1}, "on_each_pair's_order": {"agree": 1, "disagree": 0}, "mean_difference": 1.96, "mean_absolute_difference_as_percent_of_the_mean_size": 120.9, "mean_absolute_difference_in_changes_between_members_as_percent_of_their_mean_size": 4.0}}}, {"quantity": "the reaction energy, in eV", "methods_and_checks": ["Plane-wave PAW DFT on slabs in the DFT code, with no zero-point terms. A learned potential proposed the structures, r²SCAN+rVV10 converged them, and any other method is a single point on those. This sort of step missed our check against measurements. Against 10 barriers from the gas to the dissociation of H₂, CH₄ and NH₃ on elemental metals, derived from experiments, r²SCAN+rVV10 was off by 0.34 eV on average (55% of their mean size), and too low in 9. Of 24 differences over 0.3 eV between those cases, r²SCAN+rVV10 had the right sign in 24, and was off by 0.26 eV (35%) on average. Most of the references are for a rigid face, where ours relaxes. That of H₂ on Ru is on the way in from the gas, where ours is a later saddle. No precursor was checked. RPBE has no dispersion term, so can put a state that dispersion binds, as it does a large adsorbed molecule, far too high. The methods' agreement is therefore also counted without it."], "members": [{"member": "Co", "note": "Its own record lists a doubt.", "r²SCAN+rVV10": -4.02, "rev-vdW-DF2": -3.72, "RPBE": -1.47}, {"member": "Ru", "note": "Its own record lists a doubt. A deeper minimum, in which a bond had already parted, isn't counted. Its barrier is out of a deeper well, in which a bond has already changed.", "r²SCAN+rVV10": -3.12, "rev-vdW-DF2": -2.74, "RPBE": -0.46}], "agreement": {"margin": 0.03, "all methods but RPBE": {"on_each_member's_sign": {"agree": 2, "disagree": 0}, "on_each_pair's_order": {"agree": 1, "disagree": 0}}, "all methods": {"on_each_member's_sign": {"agree": 2, "disagree": 0}, "on_each_pair's_order": {"agree": 1, "disagree": 0}}, "rev-vdW-DF2 against r²SCAN+rVV10": {"on_each_member's_sign": {"agree": 2, "disagree": 0}, "on_each_pair's_order": {"agree": 1, "disagree": 0}, "mean_difference": 0.34, "mean_absolute_difference_as_percent_of_the_mean_size": 9.5, "mean_absolute_difference_in_changes_between_members_as_percent_of_their_mean_size": 8.9}, "RPBE against r²SCAN+rVV10": {"on_each_member's_sign": {"agree": 2, "disagree": 0}, "on_each_pair's_order": {"agree": 1, "disagree": 0}, "mean_difference": 2.6, "mean_absolute_difference_as_percent_of_the_mean_size": 73.0, "mean_absolute_difference_in_changes_between_members_as_percent_of_their_mean_size": 12.2}}}]}